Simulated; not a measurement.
{"material": "GaN with Sc on 33.3% of the cation sites, as a (0001) film at +1% biaxial strain", "wanted": "its permittivity, stiffness and piezoelectric constants", "series": ["GaN with n Sc on cation sites, in a cell of 48 formula units, as a film at +1% strain: the number n changes", "GaN with 16 Sc on cation sites, in a cell of 48 formula units, as a film: the strain changes", "GaN with 16 X on cation sites, in a cell of 48 formula units, as a film at +1% strain: the element X changes"], "method": "Plane-wave PAW DFT in our DFT code, at 0 K, in a neutral periodic cell of 48 formula units, Ga32Sc16N48, with a smooth cutoff centred at 570 eV (510 in HSE06). Structures were searched with the learned potential PET-MAD, and relaxed on the forces of r²SCAN+rVV10. The cations are in one fixed quasi-random arrangement. The film is a bulk cell with no surfaces, whose plane is held at this strain from the same composition's stress-free wurtzite phase (positive is tensile). Its height is free. Values in r²SCAN, PBEsol and LDA are each relaxed again in that functional, on its own lattice. Gaps are between the last filled and the first empty level on four k-points that include Γ, after a search for lower electronic states, and HSE06's are on the r²SCAN+rVV10 structures. Optical permittivities and Born charges are by perturbation theory, on k-points that our DFT code refines. The ions' harmonic response, the stiffness and the Berry phases are by finite differences on a shifted 2×2×2 k-mesh.", "definitions": "Permittivities are relative and at fixed strain, stiffnesses are at fixed field, and piezoelectric constants are the proper ones. All are those of one domain, with no part from moving walls, hopping defects or a change of phase. Axis 3 is c, from a cation to the anion that it bonds along c, and the tensors are averaged about it. d33f = e33/C33 and e31f = e31 − e33·C13/C33 are a clamped film's, kt² = e33²/(e33² + ε₀·ε33·C33), and the sound speed is the longitudinal one at open circuit. Stiffnesses are the slopes of the stress in the strained state, and C13 is that of σ3. The effective polar frequency is that at which one vibration with all the Born charges' strength would give the ions' part of the permittivity. The shifts are means along axis 3, for a field or a strain along it, and linearity is tested only there. Coordinations are Hoppe's effective ones.", "known_errors": ["Mean errors of r²SCAN+rVV10 against measurements at room temperature, with marks that were set beforehand: undoped wurtzites' stiffness, 5% on 15 values (mark 10%); undoped wurtzites' piezoelectric constants, 17% on 6 values (mark 20%); undoped wurtzites' static permittivity, 8% on 5 values (mark 15%); d33 in wurtzite alloys other than AlScN, 57% on 4 values (mark 30%), which misses; their gain in d33, 37% on 6 changes with doping (mark 50%); wurtzites' optical permittivity, 12% on 11 values (mark 10%) and 37% on 5 changes with doping (mark 50%), which misses.", "For GaN alone, the sizes were off by these amounts: static permittivity +0 to +1% (2 values); stiffness −2 to +5% (5 values); optical permittivity +1% (1 value).", "Most alloys' measured values are films' or resonators', and laboratories differ by up to about half, so that error may not all be the method's. Strained films, GaN's piezoelectric constants and hosts other than AlN, GaN and ZnO weren't checked against measurements.", "Against denser k-meshes, in three alloys, the semilocal permittivities, stiffnesses and e33 moved by 0.2% at most, and the shears' e by under 2%.", "In 8 polar cells VASP, along our DFT code's patterns of shifts, differed on average by 12.6% in the ions' part of ε33, 1.2% in e33 and 0.3% in C33.", "In 12 nitride alloys, the standard deviation between two or three quasi-random arrangements was 0 to 8% in e33, 1 to 12% in d33f and 0 to 5% in ε33."], "phases": {"wurtzite": {"static_permittivity_33": {"r²SCAN+rVV10": 13.91, "r²SCAN": 13.9, "PBEsol": 14.7, "LDA": 14.36}, "static_permittivity_11": {"r²SCAN+rVV10": 10.86, "r²SCAN": 10.94, "PBEsol": 11.48, "LDA": 11.15}, "optical_permittivity_33": {"r²SCAN+rVV10": 5.96, "r²SCAN": 5.94, "PBEsol": 6.51, "LDA": 6.4}, "optical_permittivity_11": {"r²SCAN+rVV10": 5.8, "r²SCAN": 5.78, "PBEsol": 6.29, "LDA": 6.2}, "e33_C_per_m2": {"r²SCAN+rVV10": 2.11, "r²SCAN": 1.98, "PBEsol": 2.08, "LDA": 2.22}, "e31_C_per_m2": {"r²SCAN+rVV10": -0.51, "r²SCAN": -0.47, "PBEsol": -0.5, "LDA": -0.55}, "e15_C_per_m2": {"r²SCAN+rVV10": -0.2, "r²SCAN": -0.18, "PBEsol": -0.2, "LDA": -0.22}, "d33f_pm_per_V": {"r²SCAN+rVV10": 10.03, "r²SCAN": 9.33, "PBEsol": 10.45, "LDA": 10.75}, "e31f_C_per_m2": {"r²SCAN+rVV10": -1.73, "r²SCAN": -1.56, "PBEsol": -1.72, "LDA": -1.91}, "thickness_coupling_kt2_percent": {"r²SCAN+rVV10": 14.6, "r²SCAN": 13.1, "PBEsol": 14.3, "LDA": 15.8}, "C33_GPa": {"r²SCAN+rVV10": 210, "r²SCAN": 213, "PBEsol": 199, "LDA": 207}, "C11_GPa": {"r²SCAN+rVV10": 278, "r²SCAN": 276, "PBEsol": 265, "LDA": 281}, "C12_GPa": {"r²SCAN+rVV10": 136, "r²SCAN": 131, "PBEsol": 130, "LDA": 141}, "C13_GPa": {"r²SCAN+rVV10": 122, "r²SCAN": 118, "PBEsol": 117, "LDA": 126}, "C44_GPa": {"r²SCAN+rVV10": 83, "r²SCAN": 83, "PBEsol": 77, "LDA": 81}, "sound_speed_along_c_km_per_s": {"r²SCAN+rVV10": 6.96, "r²SCAN": 6.97, "PBEsol": 6.76, "LDA": 6.85}, "gap_eV": {"r²SCAN+rVV10": 2.78, "r²SCAN": 2.79, "PBEsol": 2.35, "LDA": 2.54, "HSE06": 3.58}, "lattice_constants_A": {"r²SCAN+rVV10": [3.332, 5.133], "r²SCAN": [3.338, 5.152], "PBEsol": [3.332, 5.134], "LDA": [3.302, 5.081]}, "what_explains_them_in_r²SCAN+rVV10": {"c_over_a": 1.541, "mean_u": 0.3913, "least_and_most_buckling_of_a_column_A": [0.42, 0.62], "volume_per_cation_site_A3": 24.68, "density_g_per_cm3": 5.078, "by_element": {"Ga": {"coordination": 4.0, "bond_A": 1.967, "bader_charge_e": 1.64, "born_charge_11_33_e": [2.73, 2.82], "shift_against_N_pm_per_MV_per_cm": 0.29, "shift_against_N_pm_per_percent_of_strain": 0.97}, "Sc": {"coordination": 4.0, "bond_A": 2.086, "bader_charge_e": 1.9, "born_charge_11_33_e": [3.02, 3.34], "shift_against_N_pm_per_MV_per_cm": 0.47, "shift_against_N_pm_per_percent_of_strain": 2.44}, "N": {"coordination": 3.9, "bond_A": 1.998, "bader_charge_e": -1.73, "born_charge_11_33_e": [-2.83, -2.99]}}, "mean_stress_in_the_plane_GPa": 2.8, "effective_polar_frequency_11_33_per_cm": [530, 448], "ions'_part_of_the_permittivity_33": {"linear": 7.95, "between fields of ±1 MV/cm": 7.95}, "with_the_ions_clamped": {"e33_C_per_m2": -0.81, "C33_GPa": 347}, "ions'_part_of_e33_C_per_m2": {"linear": 2.92, "between strains of ±0.5%": 2.92}}}}, "changes": {"from": "GaN with Sc on 33.3% of the cation sites, as a (0001) film at 0% biaxial strain", "the wurtzite phase's static permittivity along c": {"r²SCAN+rVV10": 0.76, "r²SCAN": 0.71, "PBEsol": 0.81, "LDA": 0.83, "methods_agree_on_the_sign": "yes"}, "the wurtzite phase's e33, in C/m²": {"r²SCAN+rVV10": 0.36, "r²SCAN": 0.34, "PBEsol": 0.37, "LDA": 0.39, "methods_agree_on_the_sign": "yes"}, "the wurtzite phase's d33 with its plane clamped, in pm/V": {"r²SCAN+rVV10": 2.54, "r²SCAN": 2.38, "PBEsol": 2.77, "LDA": 2.85, "methods_agree_on_the_sign": "yes"}, "the wurtzite phase's thickness coupling kt², in %": {"r²SCAN+rVV10": 4.5, "r²SCAN": 4.2, "PBEsol": 4.7, "LDA": 5.0, "methods_agree_on_the_sign": "yes"}, "the wurtzite phase's C33, in GPa": {"r²SCAN+rVV10": -24, "r²SCAN": -23, "PBEsol": -23, "LDA": -25, "methods_agree_on_the_sign": "yes"}}, "r²SCAN+rVV10_structure_of_the_wurtzite_phase": {"cell_A": [[9.996, 0.0, 0.0], [0.0, 11.543, 0.0], [0.0, 0.0, 10.267]], "fractional_positions": {"Ga": "0.9990 0.0085 0.0008; 0.1672 0.2445 0.0008; 0.9982 0.1613 0.2523; 0.9942 0.0052 0.5033; 0.1556 0.2538 0.5022; 0.9955 0.1700 0.7524; 0.1649 0.4145 0.7542; 0.9940 0.6694 0.2553; 0.1582 0.9219 0.2547; 0.9928 0.4960 0.5072; 0.9969 0.6687 0.7470; 0.1614 0.9204 0.7504; 0.3331 0.1681 0.2601; 0.5055 0.4087 0.2587; 0.5090 0.2480 0.5033; 0.3390 0.4968 0.0071; 0.5012 0.7475 0.9996; 0.5086 0.9188 0.2558; 0.5105 0.7499 0.5043; 0.5031 0.9131 0.7483; 0.8330 0.2471 0.0017; 0.6688 0.1617 0.2558; 0.6724 0.9980 0.5046; 0.8323 0.2491 0.5033; 0.6735 0.1651 0.7504; 0.8317 0.4144 0.7530; 0.6604 0.4981 0.0004; 0.8359 0.9194 0.2553; 0.6759 0.5013 0.5043; 0.8303 0.7505 0.5048; 0.6724 0.6683 0.7531; 0.8385 0.9209 0.7492", "Sc": "0.1614 0.4115 0.2396; 0.9977 0.4981 0.9856; 0.1610 0.7548 0.0000; 0.1586 0.7527 0.4936; 0.3320 0.9997 0.0050; 0.5003 0.2530 0.9992; 0.3356 0.9985 0.4850; 0.3294 0.1642 0.7368; 0.5047 0.4183 0.7403; 0.3373 0.6710 0.2433; 0.3314 0.4959 0.4885; 0.3335 0.6672 0.7484; 0.6691 0.0001 0.9948; 0.8312 0.4129 0.2463; 0.8339 0.7549 0.9931; 0.6691 0.6679 0.2467", "N": "0.9975 0.0013 0.1921; 0.1655 0.2344 0.1921; 0.9951 0.1673 0.4430; 0.1499 0.4139 0.4416; 0.9993 0.0063 0.6928; 0.1516 0.2553 0.6918; 0.9993 0.1719 0.9428; 0.1782 0.4098 0.9504; 0.9957 0.5109 0.1868; 0.1570 0.7568 0.2074; 0.9852 0.6584 0.4472; 0.1513 0.9257 0.4428; 0.9985 0.4996 0.7033; 0.1576 0.7557 0.6995; 0.9987 0.6675 0.9348; 0.1569 0.9268 0.9412; 0.3354 0.0003 0.2162; 0.5013 0.2443 0.2049; 0.3316 0.1806 0.4546; 0.5157 0.4119 0.4523; 0.3337 0.9872 0.6911; 0.5119 0.2430 0.6943; 0.3284 0.1679 0.9396; 0.4984 0.4241 0.9419; 0.3437 0.4914 0.2047; 0.5045 0.7628 0.1888; 0.3427 0.6738 0.4492; 0.5168 0.9112 0.4452; 0.3226 0.4952 0.6902; 0.5131 0.7506 0.6940; 0.3360 0.6616 0.9581; 0.4986 0.9068 0.9380; 0.6700 0.0003 0.1990; 0.8336 0.2377 0.1920; 0.6701 0.1626 0.4468; 0.8329 0.4130 0.4501; 0.6700 0.9995 0.6969; 0.8331 0.2505 0.6935; 0.6737 0.1707 0.9392; 0.8199 0.4098 0.9451; 0.6568 0.4938 0.1907; 0.8407 0.7590 0.1954; 0.6704 0.6650 0.4491; 0.8352 0.9165 0.4472; 0.6810 0.5077 0.6937; 0.8342 0.7546 0.6977; 0.6607 0.6611 0.9457; 0.8448 0.9261 0.9371"}}, "run_times": ["one phase's search with PET-MAD, and its r²SCAN+rVV10 relaxations in our DFT code (96 atoms): 135 s on 4 vCPUs (AMD EPYC).", "one phase's search with PET-MAD, and its r²SCAN+rVV10 relaxations in our DFT code (96 atoms): 121 s on 8 vCPUs (AMD EPYC).", "one phase's r²SCAN+rVV10 relaxations in our DFT code as a clamped film, with starts and steps from PET-MAD (96 atoms): 144 s on 8 vCPUs (AMD EPYC).", "r²SCAN+rVV10 relaxations and responses to fields and strains, for 1 phase, in our DFT code (96 atoms): 120 s on one H200.", "the phases relaxed again in r²SCAN, in our DFT code, with steps from PET-MAD (96 atoms): 130 s on 8 vCPUs (AMD EPYC).", "r²SCAN relaxations and responses to fields and strains, for 1 phase, in our DFT code (96 atoms): 76 s on one H200.", "the phases relaxed again in PBEsol, in our DFT code, with steps from PET-MAD (96 atoms): 76 s on 8 vCPUs (AMD EPYC).", "PBEsol relaxations and responses to fields and strains, for 1 phase, in our DFT code (96 atoms): 69 s on one H200.", "the phases relaxed again in LDA, in our DFT code, with steps from PET-MAD (96 atoms): 78 s on 8 vCPUs (AMD EPYC).", "LDA relaxations and responses to fields and strains, for 1 phase, in our DFT code (96 atoms): 59 s on one H200.", "HSE06 single points in our DFT code, with a search for lower electronic states (96 atoms): 15 s on one H200."]}